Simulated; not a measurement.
{"formula": "Tb5Ni2In4", "space_group": "Pbam", "property": "magnetic ground state among collinear orders", "method": {"name": "r²SCAN", "program": "our DFT code", "known_error": "On metals of V to Ni other than oxides and halides in our tests, it told rightly whether a magnet has a net moment or is an antiferromagnet in 82 of 96, made strong magnets' net moments 14% too large on average, and gave moments to 13 of 22 that have no magnetic order. Its competing phases and elements may have used any of our builds. Put on one zero, their energies agreed within 0.13 meV per atom in nine of ten, but about one magnetic run in fifty ended in another state."}, "notes": ["Tb is calculated as trivalent, with its 4f electrons held in the core, so their moment and levels are left out. Its PAW file is pslibrary's, regenerated with an added f projector that was set by agreement with VASP."], "caution": "Some of these results are doubtful; see the notes after them.", "values": {"magnetic_order_without_4f_moments": "none", "kind_of_order_is_decided_in_this_method": true, "net_moment_without_4f_moments_μB_per_formula_unit": 0.0, "list_of_orders": [{"order": "parallel spins", "energy_meV_per_magnetic_atom": -2.4}, {"order": "no moments", "energy_meV_per_magnetic_atom": 0}]}, "structure": {"cell": {"a": 7.952, "b": 17.916, "c": 3.603}, "sites": [["Tb", "2a", 0, 0, 0], ["Tb", "4g", 0.116, 0.4127, 0], ["Tb", "4g", 0.2456, 0.2225, 0], ["Ni", "4h", 0.0232, 0.3046, 0.5], ["In", "4h", 0.0706, 0.8479, 0.5], ["In", "4h", 0.2077, 0.5709, 0.5]], "relaxed_in": "r²SCAN", "starting_structure": "a calculated one from the Materials Project"}, "ground_state": {"method": "r²SCAN", "program": "our DFT code", "energy_above_hull_meV_per_atom": 3}, "notes_on_the_results": {"notes": ["By their coarse meshes of k-points, the list's energies can be several meV off.", "This is the lowest state found from seven collinear starts. The list's distances and energies, per magnetic atom, are from rougher runs with fewer k-points, on the structure relaxed from parallel spins. The differences below zero are too small for those runs to tell, and the lowest had no final run. The atoms that count as magnetic here are 1/5 of the Tb."]}}